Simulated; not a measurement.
{"formula": "Ca4NF5", "space_group": "Immm", "property": "electric field gradients and quadrupole couplings", "method": {"name": "r²SCAN", "program": "dft", "known_error": "In our tests on 74 crystals, 83 quadrupole couplings of various elements lay typically 10% from the measured ones, and within 25% four times in five, though small ones can be far off."}, "notes": ["The gradients are for atoms at rest. Vzz is the tensor's principal value of largest size. A coupling is the size of eQVzz/h, for the isotope's tabulated quadrupole moment Q (Stone, IAEA, INDC(NDS)-0833, 2021). A site's number counts its element's sites in the structure's order.", "The remaining notes are on the crystal's structure and ground state.", "The gap of a halide in r²SCAN is typically 25 to 35% too narrow, by our tests."], "structure": {"cell": {"a": 3.558, "b": 6.419, "c": 13.061}, "sites": [["Ca", "4g", 0, 0.254, 0], ["Ca", "4i", 0, 0, 0.3105], ["N", "2c", 0.5, 0.5, 0], ["F", "2b", 0, 0.5, 0.5], ["F", "8l", 0, 0.2644, 0.175]], "relaxed_in": "r²SCAN", "starting_structure": "a calculated one from the Alexandria database"}, "values": {"sites": {"Ca1": {"Vzz_1e21_V_per_m2": -3.24, "asymmetry": 0.03, "isotope": "43Ca", "quadrupole_coupling_size_MHz": 3.2, "highest_NQR_line_MHz": 0.685}, "Ca2": {"Vzz_1e21_V_per_m2": 0.82, "asymmetry": 0.69, "isotope": "43Ca", "quadrupole_coupling_size_MHz": 0.814, "highest_NQR_line_MHz": 0.165}, "N": {"Vzz_1e21_V_per_m2": 1.59, "asymmetry": 0.29, "Vzz_axis": "along c (towards a neighbouring Ca)", "isotope": "14N", "quadrupole_coupling_size_MHz": 0.784, "highest_NQR_line_MHz": 0.646}, "F1": {"Vzz_1e21_V_per_m2": 2.66, "asymmetry": 0.04}, "F2": {"Vzz_1e21_V_per_m2": 1.66, "asymmetry": 0.24}}}, "ground_state": {"method": "r²SCAN", "program": "dft", "energy_above_hull_meV_per_atom": 39, "magnetic_order": "none"}, "notes_on_the_results": {"notes": ["By Löwdin's projections, N's p orbital along the axis of Vzz holds 1.43 electrons, and the two across it 1.48 each on average. These counts move charge from anions to cations, so they compare only between sites with like neighbours, and to about 0.03 electron. In our tests an imbalance of under 0.2 electron followed the gradient poorly."]}, "run_times": {"this_property": ["r²SCAN single point with electric field gradients (10 atoms, 288 k-points): 9 s on 4 vCPUs (AMD EPYC).", "r²SCAN single point (10 atoms, 288 k-points): 13 s on 4 vCPUs (AMD EPYC).", "Together these used 88 vCPU-seconds."]}}